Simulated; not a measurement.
{"formula": "Ba3PdAu", "space_group": "C2/m", "property": "Bader charges", "method": {"name": "r²SCAN, with Bader's analysis of the density", "program": "our DFT code", "known_error": "In our tests on over 100 crystals, our DFT code's and VASP's mean charges of an element differed by 0.01 e in the median, and by about 0.3 e at most, in perchlorates, where our DFT code's match a calculation with all the electrons."}, "notes": ["A Bader charge is not an oxidation state: in a salt it's usually smaller, and in an alloy it also counts how the atoms share the space.", "Our own script averages the atoms' charges, and gives any maximum of the density on a bond between two like atoms of a non-metal or metalloid to those atoms.", "Electrons between the atoms, as in an electride, count as an atom's unless the density has a maximum there.", "The values leave out spin–orbit coupling."], "caution": "The crystal's structure or ground state is in some doubt; see the notes after the results.", "structure": {"cell": {"a": 16.823, "b": 5.498, "c": 9.483, "beta": 124.3}, "sites": [["Ba", "4i", 0.0859, 0, 0.4258], ["Ba", "4i", 0.2459, 0, 0.2364], ["Ba", "4i", 0.4151, 0, 0.0896], ["Pd", "4i", 0.1595, 0, 0.824], ["Au", "4i", 0.3394, 0, 0.6725]], "relaxed_in": "r²SCAN", "starting_structure": "a calculated one from the Alexandria database"}, "values": {"mean_charges_e": {"Ba": 1.06, "Pd": -1.62, "Au": -1.57}, "mean_basin_volumes_Å3": {"Ba": 32.3, "Pd": 40.6, "Au": 43.7}}, "ground_state": {"method": "r²SCAN", "program": "our DFT code", "energy_above_hull_meV_per_atom": 28, "magnetic_order": "none"}, "notes_on_the_results": {"notes": ["The remaining notes are on the crystal's structure and ground state.", "The crystal's relaxation moved far from the starting structure."]}, "run_times": {"this_property": ["Our DFT code, r²SCAN single point with Bader charges (10 atoms, 270 k-points): 22 s on 16 vCPUs (AMD EPYC)."]}}